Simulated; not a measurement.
{"series": "On amorphous HfF₄, one Hf atom takes one Me₂amd after another", "what_changes": "their number", "about": "These values are gathered from the members' own records, and the series may have further members that aren't given here. A pair of members is compared in the methods that have both. The methods disagree on it if two put it in opposite orders, each by more than any stated margin, and it's otherwise too close to tell if one is within that margin. Signs are counted likewise. A percentage is null where the mean size is within the margin. Agreement between methods doesn't show that they're right.", "quantities": [{"quantity": "the energy to take up the last ligand from its acid, in eV", "methods_and_checks": ["A model of a step in thermal atomic layer etching. Materials and reagents are varied systematically, so this pair needn't be a known or workable etch. Each value is the energy of its equation's right side less the left, so a large positive one is a very unfavourable step. What isn't in square brackets is a gas. Each gas is the one written molecule, though some would condense or form dimers, as those of Al and Ga do strongly. Plane-wave PAW DFT, with no zero-point terms. Learned potentials proposed the structures, r²SCAN+rVV10 converged them, and any other method is a single point on those. RPBE has no dispersion term, so can put a state that dispersion binds, as it does a large adsorbed molecule, far too high. This sort missed our check against the temperatures at which chlorosilanes and TiCl₄ begin to etch fluoride powders, which tests only an order. Over 17 cases, the energy of an atom's whole removal from one flat face in r²SCAN+rVV10 put 28 of 38 like pairs (74%) in the measured order, where the mark was 75% and chance gives 50%. Those cases rest on seven slabs, and no other ligand or sort of surface was tested. With two or more ligands on the atom, one search alone can miss a far lower form. "], "members": [{"member": "1", "note": "[surface] + H(Me₂amd) → [Hf with 1 Me₂amd] + HF. Me₂amd is N,N'-dimethylacetamidinate. Its own record lists a doubt.", "r²SCAN+rVV10": -0.55, "HSE06-D3(BJ)": -0.62, "rev-vdW-DF2": -0.42, "RPBE": 0.34, "ωB97M-V": -0.59}, {"member": "2", "note": "[Hf with 1 Me₂amd] + H(Me₂amd) → [Hf with 2 Me₂amd] + HF. Me₂amd is N,N'-dimethylacetamidinate. By a learned potential, the surface with 2 Me₂amd on its Hf atom and 2 F fewer is metastable by about 0.6 eV. Its own record lists a doubt.", "r²SCAN+rVV10": 0.63, "HSE06-D3(BJ)": 0.65, "rev-vdW-DF2": 0.77, "RPBE": 2.27, "ωB97M-V": 0.55}, {"member": "3", "note": "[Hf with 2 Me₂amd] + H(Me₂amd) → [Hf with 3 Me₂amd] + HF. With 3 Me₂amd, the Hf atom has moved 3.3 Å from its site, and is already partly removed. Me₂amd is N,N'-dimethylacetamidinate. By a learned potential, the surface with 3 Me₂amd on its Hf atom and 3 F fewer is metastable by about 0.9 eV. Its own record lists a doubt.", "r²SCAN+rVV10": 1.1, "HSE06-D3(BJ)": 0.92, "rev-vdW-DF2": 0.78, "RPBE": 0.67, "ωB97M-V": 1.0}], "agreement": {"margin": 0.03, "all methods but RPBE": {"on_each_member's_sign": {"agree": 3, "disagree": 0}, "on_each_pair's_order": {"agree": 2, "disagree": 0, "too_close_to_tell": 1}}, "all methods": {"on_each_member's_sign": {"agree": 2, "disagree": 1}, "on_each_pair's_order": {"agree": 2, "disagree": 1}}, "HSE06-D3(BJ) against r²SCAN+rVV10": {"on_each_member's_sign": {"agree": 3, "disagree": 0}, "on_each_pair's_order": {"agree": 3, "disagree": 0}, "mean_difference": -0.0767, "mean_absolute_difference_as_percent_of_the_mean_size": 11.8, "mean_absolute_difference_in_changes_between_members_as_percent_of_their_mean_size": 12.1}, "rev-vdW-DF2 against r²SCAN+rVV10": {"on_each_member's_sign": {"agree": 3, "disagree": 0}, "on_each_pair's_order": {"agree": 2, "disagree": 0, "too_close_to_tell": 1}, "mean_difference": -0.0167, "mean_absolute_difference_as_percent_of_the_mean_size": 25.9, "mean_absolute_difference_in_changes_between_members_as_percent_of_their_mean_size": 27.9}, "ωB97M-V against r²SCAN+rVV10": {"on_each_member's_sign": {"agree": 3, "disagree": 0}, "on_each_pair's_order": {"agree": 3, "disagree": 0}, "mean_difference": -0.0733, "mean_absolute_difference_as_percent_of_the_mean_size": 9.6, "mean_absolute_difference_in_changes_between_members_as_percent_of_their_mean_size": 3.6}, "RPBE against r²SCAN+rVV10": {"on_each_member's_sign": {"agree": 2, "disagree": 1}, "on_each_pair's_order": {"agree": 2, "disagree": 1}, "mean_difference": 0.7, "mean_absolute_difference_as_percent_of_the_mean_size": 129.8, "mean_absolute_difference_in_changes_between_members_as_percent_of_their_mean_size": 125.5}}}, {"quantity": "the energy for the atom to leave with its ligands, in eV", "methods_and_checks": ["A model of a step in thermal atomic layer etching. Materials and reagents are varied systematically, so this pair needn't be a known or workable etch. Each value is the energy of its equation's right side less the left, so a large positive one is a very unfavourable step. What isn't in square brackets is a gas. Each gas is the one written molecule, though some would condense or form dimers, as those of Al and Ga do strongly. Plane-wave PAW DFT, with no zero-point terms. Learned potentials proposed the structures, r²SCAN+rVV10 converged them, and any other method is a single point on those. RPBE has no dispersion term, so can put a state that dispersion binds, as it does a large adsorbed molecule, far too high. This sort missed our check against the temperatures at which chlorosilanes and TiCl₄ begin to etch fluoride powders, which tests only an order. Over 17 cases, the energy of an atom's whole removal from one flat face in r²SCAN+rVV10 put 28 of 38 like pairs (74%) in the measured order, where the mark was 75% and chance gives 50%. Those cases rest on seven slabs, and no other ligand or sort of surface was tested. With two or more ligands on the atom, one search alone can miss a far lower form. "], "members": [{"member": "1", "note": "[Hf with 1 Me₂amd] → [vacancy] + HfF₃(Me₂amd). Its own record lists a doubt.", "r²SCAN+rVV10": 3.74, "HSE06-D3(BJ)": 3.47, "rev-vdW-DF2": 2.89, "ωB97M-V": 3.79}, {"member": "2", "note": "[Hf with 2 Me₂amd] → [vacancy] + HfF₂(Me₂amd)₂. By a learned potential, the surface with 2 Me₂amd on its Hf atom and 2 F fewer is metastable by about 0.6 eV. Its own record lists a doubt.", "r²SCAN+rVV10": 3.55, "HSE06-D3(BJ)": 3.22, "rev-vdW-DF2": 2.59, "ωB97M-V": 3.61}, {"member": "3", "note": "[Hf with 3 Me₂amd] → [vacancy] + HfF(Me₂amd)₃. With 3 Me₂amd, the Hf atom has moved 3.3 Å from its site, and is already partly removed. By a learned potential, the surface with 3 Me₂amd on its Hf atom and 3 F fewer is metastable by about 0.9 eV. Its own record lists a doubt.", "r²SCAN+rVV10": 3.05, "HSE06-D3(BJ)": 2.9, "rev-vdW-DF2": 2.41, "ωB97M-V": 3.18}]}, {"quantity": "the energy of the whole removal from this site, in eV", "methods_and_checks": ["A model of a step in thermal atomic layer etching. Materials and reagents are varied systematically, so this pair needn't be a known or workable etch. Each value is the energy of its equation's right side less the left, so a large positive one is a very unfavourable step. What isn't in square brackets is a gas. Each gas is the one written molecule, though some would condense or form dimers, as those of Al and Ga do strongly. Plane-wave PAW DFT, with no zero-point terms. Learned potentials proposed the structures, r²SCAN+rVV10 converged them, and any other method is a single point on those. RPBE has no dispersion term, so can put a state that dispersion binds, as it does a large adsorbed molecule, far too high. This sort missed our check against the temperatures at which chlorosilanes and TiCl₄ begin to etch fluoride powders, which tests only an order. Over 17 cases, the energy of an atom's whole removal from one flat face in r²SCAN+rVV10 put 28 of 38 like pairs (74%) in the measured order, where the mark was 75% and chance gives 50%. Those cases rest on seven slabs, and no other ligand or sort of surface was tested. With two or more ligands on the atom, one search alone can miss a far lower form. "], "members": [{"member": "1", "note": "[surface] + H(Me₂amd) → [vacancy] + HfF₃(Me₂amd) + HF. Its own record lists a doubt.", "r²SCAN+rVV10": 3.19, "HSE06-D3(BJ)": 2.86, "rev-vdW-DF2": 2.47, "RPBE": 1.17, "ωB97M-V": 3.2}, {"member": "2", "note": "[surface] + 2 H(Me₂amd) → [vacancy] + HfF₂(Me₂amd)₂ + 2 HF. Its own record lists a doubt.", "r²SCAN+rVV10": 3.64, "HSE06-D3(BJ)": 3.25, "rev-vdW-DF2": 2.94, "RPBE": 1.93, "ωB97M-V": 3.58}, {"member": "3", "note": "[surface] + 3 H(Me₂amd) → [vacancy] + HfF(Me₂amd)₃ + 3 HF. Its own record lists a doubt.", "r²SCAN+rVV10": 4.24, "HSE06-D3(BJ)": 3.85, "rev-vdW-DF2": 3.54, "RPBE": 3.1, "ωB97M-V": 4.14}], "agreement": {"margin": 0.03, "all methods but RPBE": {"on_each_member's_sign": {"agree": 3, "disagree": 0}, "on_each_pair's_order": {"agree": 3, "disagree": 0}}, "all methods": {"on_each_member's_sign": {"agree": 3, "disagree": 0}, "on_each_pair's_order": {"agree": 3, "disagree": 0}}, "HSE06-D3(BJ) against r²SCAN+rVV10": {"on_each_member's_sign": {"agree": 3, "disagree": 0}, "on_each_pair's_order": {"agree": 3, "disagree": 0}, "mean_difference": -0.37, "mean_absolute_difference_as_percent_of_the_mean_size": 10.0, "mean_absolute_difference_in_changes_between_members_as_percent_of_their_mean_size": 5.7}, "rev-vdW-DF2 against r²SCAN+rVV10": {"on_each_member's_sign": {"agree": 3, "disagree": 0}, "on_each_pair's_order": {"agree": 3, "disagree": 0}, "mean_difference": -0.707, "mean_absolute_difference_as_percent_of_the_mean_size": 19.2, "mean_absolute_difference_in_changes_between_members_as_percent_of_their_mean_size": 1.9}, "ωB97M-V against r²SCAN+rVV10": {"on_each_member's_sign": {"agree": 3, "disagree": 0}, "on_each_pair's_order": {"agree": 3, "disagree": 0}, "mean_difference": -0.05, "mean_absolute_difference_as_percent_of_the_mean_size": 1.5, "mean_absolute_difference_in_changes_between_members_as_percent_of_their_mean_size": 10.5}, "RPBE against r²SCAN+rVV10": {"on_each_member's_sign": {"agree": 3, "disagree": 0}, "on_each_pair's_order": {"agree": 3, "disagree": 0}, "mean_difference": -1.62, "mean_absolute_difference_as_percent_of_the_mean_size": 44.0, "mean_absolute_difference_in_changes_between_members_as_percent_of_their_mean_size": 83.8}}}]}